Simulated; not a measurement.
{"formula": "Ba3Mn2IrO9", "space_group": "R-3m", "property": "surface energy and band edges", "of": {"face": "(1 0 -1 1)", "termination": "half a plane of BaO, with Ba at 1.06 Å beneath it as cut"}, "method": {"name": "r²SCAN on a slab, with HSE06 for the band edges that are marked so", "program": "dft", "known_error": "Magnets with a gap are untested, and on ten faces of other crystals ionisation energies were on average 0.8 eV too low in r²SCAN and 0.4 eV off in HSE06, and up to 1.7 and 1.1 too low."}, "notes": ["The slab was started in the crystal's magnetic order, and no other was tried at the face.", "The band edges given are the crystal's own.", "The surface stress is rough: in our test on one face of a metal, it went from 0.8 to 1.9 N/m with the mesh and the thickness.", "The moments are sizes, for each element's outermost atoms, however deep those lie. Each is within a sphere whose radius is about 0.4 of its atom's shortest bond, so a change in that bond at the face changes the value by that alone.", "The cut leaves half of one plane on each side, and a face that ends in a whole plane can have very different values.", "The cut breaks 28.8 Ba–O (2.83 to 3.11 Å) and 2.4 Mn–O (1.92 Å) bonds per nm², for the two new faces together.", "The slab's atoms weren't shaken in DFT, so any distortion that orders the orbitals at the face may have been missed. In our tests with a U on six faces whose ions have a choice of orbitals, shaking lowered two surface energies, by 12 and 23%.", "The slab is bare and stoichiometric. A learned potential (PET-OMat) chose its cut and starting positions, from which r²SCAN relaxed it, with its middle held. A reconstruction may have been missed.", "The remaining notes are on the crystal's structure and ground state.", "The ground state's band edges weren't searched for again with spin–orbit coupling, so its gap with that may be too wide. The ground state's two gaps alone don't show whether spin–orbit coupling has inverted the bands.", "The magnetic orders were compared without spin–orbit coupling, which is strong on Ir, and can change which is lowest.", "r²SCAN can choose the wrong magnetic order, or give one to a crystal that really has none."], "caution": "Some of these results are doubtful; see the notes after them.", "structure": {"cell": {"a": 5.662, "c": 21.555}, "sites": [["Ba", "3a", 0, 0, 0], ["Ba", "6c", 0, 0, 0.2222], ["Mn", "6c", 0, 0, 0.3796], ["Ir", "3b", 0, 0, 0.5], ["O", "9e", 0.5, 0, 0], ["O", "18h", 0.1506, 0.8494, 0.5624]], "relaxed_in": "r²SCAN", "starting_structure": "a calculated one from the Materials Project", "slab": {"atoms": 150, "thickness_A": 23.9, "surface_cell": {"a": 5.66, "b": 14.74, "gamma": 90.0}}}, "values": {"surface_energy_J_per_m2": 0.78, "ionisation_energy_eV": 3.15, "electron_affinity_eV": 3.04, "ionisation_energy_hse06_eV": 3.98, "electron_affinity_hse06_eV": 2.51, "work_function_eV": 3.07, "gap_at_face_eV": 0.0, "tensile_surface_stress_averaged_over_directions_N_per_m": 0.7, "outer_atoms_move_out_from_slab_middle_A": {"Ba": -0.22, "O": -0.22}, "moment_within_spheres_of_topmost_atoms_μB": {"Mn": {"least": 2.34, "greatest": 3.05}, "Ir": 0.58}, "their_moment_within_spheres_in_the_crystal_μB": {"Mn": 2.47, "Ir": 0.46}}, "ground_state": {"method": "r²SCAN", "program": "dft", "energy_above_hull_meV_per_atom": 29, "magnetic_order": "antiferromagnetic"}, "notes_on_the_results": {"notes": ["The slab has no gap. That may be because its faces have states of their own, but also because its d or f electrons have filled other orbitals than in the crystal, so all its values are doubtful.", "HSE06 was run on a mesh that is coarse for a slab with no gap, so its band edges are less sure.", "In r²SCAN+U (U = 1.7 eV on Mn) the crystal has a gap of 0.25 eV. Here it's relaxed and cut without the U, which our slabs keep only for closed shells, or for magnets with a clear gap. The slab's d or f electrons may still have settled in other orbitals than the crystal's, which isn't checked directly.", "The values leave out spin–orbit coupling, which takes the crystal's gap from 0.11 to 0.07 eV, and can move both band edges. If it inverts the bands, the real face may have states that cross the gap.", "Another cut of this face gives 0.78 J/m², as the mean of its two sides.", "The remaining notes are on the crystal's structure and ground state.", "Without a U, the gap in r²SCAN of a compound with moments on an open d shell can be several times too narrow."]}, "run_times": {"this_property": ["The learned potential PET-OMat, first guess at the structure, which DFT may not use (30 atoms): 11 s on 4 vCPUs (AMD EPYC).", "The learned potential PET-OMat, screening and relaxations of candidate slabs, 4 runs: from 2.6 min (at most 96 atoms, 1 face) to 6.6 min (at most 200 atoms, 6 faces) on 16 vCPUs, summing to 18 min.", "r²SCAN single point, 24 runs (spin-polarised): from 17 s (30 atoms, 100 k-points) to 30 min (150 atoms, 40 k-points, cell with vacuum) on 16 vCPUs, summing to 3.5 h.", "r²SCAN single point, 4 runs (150 atoms, spin-polarised, cell with vacuum): from 7.7 min to 30 min (both of those: 30 k-points) on 32 vCPUs, summing to 75 min.", "r²SCAN single point (30 atoms, 16 k-points, spin-polarised, cell with vacuum): 61 s on 4 vCPUs (Intel Xeon).", "r²SCAN relaxation in a fixed cell, 12 runs (spin-polarised, cell with vacuum): from 50 s (30 atoms, 16 k-points, 7 steps) to 20 min (150 atoms, 21 k-points, 6 steps) on 16 vCPUs (Intel Xeon), summing to 1.7 h.", "r²SCAN relaxation in a fixed cell, 2 runs (150 atoms, 14 k-points, spin-polarised, cell with vacuum): 23 min (7 steps) and 27 min (11 steps) on 32 vCPUs (Intel Xeon).", "r²SCAN single point with band energies, 2 runs (spin-polarised): 13 s (30 atoms, 50 k-points, bands at 1 k-point) and 27 min (150 atoms, 10 k-points, bands at 18 k-points, cell with vacuum) on 16 vCPUs (Intel Xeon).", "r²SCAN single point with band energies (30 atoms, 25 k-points, bands at 1 k-point, spin-polarised): 42 s on 4 vCPUs (Intel Xeon).", "HSE06 single point with band energies (30 atoms, 25 k-points, bands at 2 k-points, spin-polarised): 2.2 min on 16 vCPUs (Intel Xeon).", "HSE06 single point, 3 runs (spin-polarised, cell with vacuum): from 5.8 min (30 atoms, 16 k-points) to 52 min (90 atoms, 8 k-points) on 16 vCPUs (Intel Xeon), summing to 97 min.", "HSE06 single point, 2 runs (90 atoms, 8 k-points, spin-polarised, cell with vacuum): 32 to 36 min each on 32 vCPUs (Intel Xeon).", "Together these used 226 vCPU-hours.", "These runs were for 5 cuts of its faces together."]}}